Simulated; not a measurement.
{"formula": "KPu2F6", "space_group": "I4/mmm", "property": "orbital make-up of the electronic states", "method": {"name": "r²SCAN+U (U = 1 eV on Pu), with Löwdin's projections of the states", "program": "dft", "known_error": "We haven't tested it with a U on an f shell, and without a U another choice of orbitals often changes a share by 10 to 60% of itself, and typically moves a centre by 0.1 eV, or by 0.3 for an early metal's d and 0.7 for a metal's p."}, "notes": ["The DFT code projects the states on free atoms' orbitals, made orthogonal by Löwdin's method, and our own script averages over energy, so counts and shares are approximate.", "A shell's centre is the mean energy of the middle 80% of its filled states, over all its element's atoms, and its marks are the means around their 10% and 90% points. Its count includes its share of the bonds, so a formally empty shell has one too.", "What a shell has below the lowest energy that is counted, as in the 2s bands of N, O and F, is left out, so its count can be short.", "Energies are from the Fermi level, and states are counted down to −12 eV, or −17 for K 3p. A shell may have gaps between its marks, so its centre is a mean and needn't be a level. Weight in a distant band can pull a mark far out, and the centre too.", "The U lowers the filled states of the shell that it acts on and raises the empty ones, so these figures depend on its size.", "In reality the 5f states of Pu are much changed by spin–orbit coupling and by correlation, which are left out, so their figures are only a rough guide.", "Densities of states are of both spins, and are converged to about 5%, except beside narrow peaks and in dips. Those at the Fermi level are averaged over about 0.1 eV, so beside a steep edge they take in its tail.", "The empty d shell of K isn't projected on, though those of Ca, Sr and Ba are. So the other atoms' figures take in part of that weight, and can read up to about a fifth higher than they would beside one of those three.", "The rest of the states lies in shells that aren't named, such as most elements' outer s, or in no orbital, as between the atoms. Most metals' empty p shells aren't projected on, so their neighbours' counts and shares take in part of that weight.", "The d shell of Pu is wide enough to take in part of the neighbours' states, so its weight in the filled states and at the Fermi level can be too high.", "The remaining notes are on the crystal's structure and ground state.", "The ground state's moments on plutonium are the spins alone, without the orbital moments that spin–orbit coupling brings. The real moments on plutonium, and their order, may be quite different, and in many such metals they vanish.", "r²SCAN+U can choose the wrong magnetic order, or give one to a crystal that really has none."], "caution": "The crystal's structure or ground state is in some doubt; see the notes after the results.", "values": {"filled_shells": {"K 3p": {"electrons_per_atom": 6.0, "centre_eV": -15.22, "lower_mark_eV": -15.3, "upper_mark_eV": -15.2}, "Pu 6d": {"electrons_per_atom": 0.8, "centre_eV": -8.21, "lower_mark_eV": -8.9, "upper_mark_eV": -6.9}, "Pu 5f": {"electrons_per_atom": 5.6, "centre_eV": -1.43, "lower_mark_eV": -2.6, "upper_mark_eV": -0.6}, "F 2p": {"electrons_per_atom": 5.5, "centre_eV": -7.61, "lower_mark_eV": -8.7, "upper_mark_eV": -6.8}}, "states_at_the_fermi_level_per_eV_per_atom": 0.69, "mean_states_per_eV_per_atom_in_ranges_from_the_fermi_level": {"−1.5 to 0 eV": 0.37, "−0.3 to 0 eV": 0.36, "0 to 0.3 eV": 0.38, "0 to 1.5 eV": 0.27}, "shares_at_the_fermi_level_percent": {"Pu 5f": 96, "F 2p": 2, "Pu 6d": 1, "the rest": 1}, "states_at_the_fermi_level_per_eV_per_atom_of_its_element": {"Pu 6d": 0.034, "Pu 5f": 3.0, "F 2p": 0.018}}, "structure": {"cell": {"a": 4.092, "c": 18.151}, "sites": [["K", "2a", 0, 0, 0], ["Pu", "4e", 0, 0, 0.3358], ["F", "4d", 0, 0.5, 0.25], ["F", "8g", 0, 0.5, 0.0959]], "relaxed_in": "r²SCAN+U (U = 1 eV on Pu)", "starting_structure": "a calculated one from the Alexandria database"}, "ground_state": {"method": "r²SCAN+U", "program": "dft", "energy_above_hull_meV_per_atom": 22, "magnetic_order": "ferromagnetic", "kind_of_order_is_decided_in_this_method": false}, "notes_on_the_results": {"notes": ["Within 1.5 eV of the Fermi level the density of states, per eV and atom and averaged over about 0.1 eV, is highest (1.42) at −1.05 eV. It stays above half of that from −1.18 to −0.88 eV. Unaveraged, it is under 0.002, as in a gap or a very light band, from about −0.82 to −0.22 eV.", "The remaining notes are on the crystal's structure and ground state.", "The lowest calculated mixture of competing phases rests on the fitted energy of Pu, with which that metal's compounds can be off by 1 eV for each of its atoms. Alloys and other metal-rich compounds of Pu are left out in r²SCAN+U, and one of them might lower the mixture.", "The magnetic order is undecided, since the lowest states are too close to rank with confidence.", "An order of the f orbitals strains the crystal by up to 0.8% and shifts atoms by up to 0.02 Å, which is averaged out in the structure that is given.", "The electrons with a U may settle in several states, and this is the lowest that a search found in this cell.", "The crystal comes out as a metal with its U, which suits insulators: a U favours moments, and an order of charges or orbitals that would open a gap can be missed."]}, "run_times": {"this_property": ["r²SCAN+U single point with density of states (9 atoms, 9×9×9 k-mesh, 17×17×17 k-mesh for the density of states, spin-polarised): 52 s on 16 vCPUs (AMD EPYC)."]}}